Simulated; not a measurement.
{"formula": "CuFeTeO6", "space_group": "P4_2nm", "property": "magnetic ordering temperature, exchange couplings and magnons", "method": {"name": "r²SCAN linear response, with a classical Monte Carlo", "program": "The DFT code and UppASD 6.0.2"}, "notes": ["The spins are turned slightly, with all the electrons free to relax, and the energy is mapped on E = −Σ J e·e over pairs of unit vectors, so a positive J favours parallel spins.", "In a ferrimagnet the Curie–Weiss temperature describes only the susceptibility far above the transition, and says little about the transition itself.", "The response leaves out the U with which the crystal was relaxed.", "The Curie–Weiss temperature is much rougher than an ordering temperature, and can have the wrong sign where couplings compete.", "A coupling's neighbours are the number of such pairs that an atom of its first site has, on average.", "The values leave out spin–orbit coupling.", "The remaining notes are on the crystal's structure and ground state.", "In our tests on ten oxides and oxychlorides of divalent Cu, the gap in r²SCAN with a U missed measured ones by 0.4 eV on average, and was from 1.0 too narrow to 0.4 too wide.", "r²SCAN+U can choose the wrong magnetic order, or give one to a crystal that really has none.", "Where Cu is beyond divalent, the gap and the moments can be false: r²SCAN with a U gave both to LaCuO₃, whose films are paramagnetic metals (Wang et al., arXiv:2504.07369, 2025)."], "caution": "Some of these results are doubtful; see the notes after them.", "values": {"curie_temperature_K": 322, "mean_field_temperature_K": 488, "curie_weiss_temperature_K": -338, "model_keeps_the_order": true, "magnon_bandwidth_meV": 189, "spin_wave_stiffness_meV_Å2": 289, "exchange_stiffness_pJ_per_m": 3.7, "mean_spins_with_what_they_induce_μB": {"Cu": 1.63, "Fe": 4.63}, "chief_couplings": [{"pair": "Cu–Fe", "distance_Å": 3.0, "neighbours": 1, "spins": "opposed", "J_meV": -12.9}, {"pair": "Cu–Fe", "distance_Å": 3.58, "neighbours": 4, "spins": "opposed", "J_meV": -26.8}, {"pair": "Cu–Fe", "distance_Å": 5.47, "neighbours": 4, "spins": "opposed", "J_meV": -2.8}, {"pair": "Cu–Fe", "distance_Å": 6.06, "neighbours": 1, "spins": "opposed", "J_meV": -3.5}, {"pair": "Cu–Cu", "distance_Å": 5.57, "neighbours": 8, "spins": "parallel", "J_meV": 1.8}, {"pair": "Cu–Cu", "distance_Å": 6.47, "neighbours": 2, "spins": "parallel", "J_meV": -14.9}, {"pair": "Cu–Cu", "distance_Å": 6.47, "neighbours": 2, "spins": "parallel", "J_meV": 0.2}, {"pair": "Fe–Fe", "distance_Å": 5.57, "neighbours": 4, "spins": "parallel", "J_meV": -1.6}, {"pair": "Fe–Fe", "distance_Å": 5.57, "neighbours": 4, "spins": "parallel", "J_meV": 1.3}]}, "structure": {"cell": {"a": 4.572, "c": 9.066}, "sites": [["Cu", "2a", 0, 0, 0], ["Fe", "2a", 0, 0, 0.3312], ["Te", "2a", 0, 0, 0.6658], ["O", "4c", 0.1936, 0.1936, 0.5034], ["O", "4c", 0.1921, 0.1921, 0.8289], ["O", "4c", 0.2007, 0.2007, 0.1666]], "relaxed_in": "r²SCAN+U (U = 3 eV on Cu and 2.5 eV on Fe)", "starting_structure": "a calculated one from the Alexandria database"}, "ground_state": {"method": "r²SCAN+U", "program": "dft", "energy_above_hull_meV_per_atom": 46, "magnetic_order": "ferrimagnetic"}, "notes_on_the_results": {"notes": ["In this calculation it is an insulator, with a gap of 0.31 eV. That is judged on a k-mesh, between whose points so narrow a gap may close.", "All of one atom's couplings add up to: Cu +122, Fe +130 meV. In such a sum each counts as positive where it favours this order. The model fades them out between 7 and 14 Å, and each sum is of the faded ones, though the chief couplings are given whole. In the model, parallel spins lie 133 meV per spin above this order, with the structure held.", "In the model this order is stable against every small turn, so no spiral, canting or other order lies lower.", "The magnons are from linear spin-wave theory without anisotropy. Their stiffness is the geometric mean of three principal values that run from 240 to 430 meV Å².", "The response is on a k-mesh of 144 points, with a smearing of 0.05 eV.", "With the same couplings, quantum spins that all had one S would have mean-field and Curie–Weiss temperatures (S + 1)/S times as large as these classical ones. But the model's moments differ in size, and if the real spins do too, no such factor holds.", "For Cr, Mn, Fe and Ni, r²SCAN's couplings are usually too strong (judging by Alaei et al., arXiv:2504.15764). Classical spins order too low, which partly hides that in the temperature.", "On Cu, r²SCAN's magnons are probably too high, as Sr₂CuO₂Cl₂'s are by nearly half."]}, "run_times": {"this_property": ["r²SCAN single point (18 atoms, 72 k-points, spin-polarised, light settings): 19 s on 4 vCPUs (AMD EPYC).", "r²SCAN single point with exchange couplings (18 atoms, 144 k-points, spin-polarised): 6.1 min on 16 vCPUs (Intel Xeon).", "UppASD, classical Heisenberg Monte Carlo temperature scan with the model's ground state and spin waves (4 spins and 498 couplings per cell, supercells of some thousands of spins): 2.5 min on 2 vCPUs (AMD EPYC).", "Together these used 1.7 vCPU-hours."]}}